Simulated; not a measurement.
{"formula": "Ti2N", "space_group": "P-3m1", "property": "magnetic ground state among collinear orders", "method": {"name": "r²SCAN", "program": "dft", "known_error": "On metals with no moment on V to Ni or in an f shell in our tests, it told rightly whether a magnet has a net moment or is an antiferromagnet in 4 of 7, gave moments to 7 of 18 that have no magnetic order, and made weak magnets' moments several times too large. Its competing phases and elements may have used any of our builds. Put on one zero, their energies agreed within 0.13 meV per atom in nine of ten, but about one magnetic run in fifty ended in another state."}, "notes": ["The moments are spins alone, and a site's is that within a sphere whose radius is about 0.4 of its atom's shortest bond."], "caution": "Some of these results are doubtful; see the notes after them.", "structure": {"cell": {"a": 2.989, "c": 4.78}, "sites": [["Ti", "2d", "1/3", "2/3", 0.2461], ["N", "1a", 0, 0, 0]], "relaxed_in": "r²SCAN", "starting_structure": "a calculated one from the Alexandria database"}, "values": {"magnetic_order": "ferromagnetic", "kind_of_order_is_decided_in_this_method": false, "net_moment_μB_per_formula_unit": 0.45, "magnetisation_T": 0.14, "site_moments_μB": {"Ti": 0.11}, "spin_polarisation_at_fermi_level_percent": -31, "list_of_orders": [{"order": "parallel spins", "energy_meV_per_magnetic_atom": 0}, {"order": "no moments", "energy_meV_per_magnetic_atom": 2.2}]}, "ground_state": {"method": "r²SCAN", "program": "dft", "energy_above_hull_meV_per_atom": 31}, "notes_on_the_results": {"notes": ["By their coarse meshes of k-points, the list's energies can be several meV off.", "The polarisation is averaged over about 0.1 eV, and is negative since it favours the minority spin.", "The crystal lies 31 meV per atom above another structure of this formula, a measured one (COD 1100031) in space group P4_2/mnm.", "The magnetic order is undecided, since the lowest states are too close to rank with confidence. One of them has no moments, and the values are for another. The pairs that N bridges at over 140° are Ti–N–Ti at 4.18 Å (180°). DFT often gives a metal weak moments that the real one lacks, so this one's may not be real.", "No state is clearly lower than this one, of those found from seven collinear starts. The list's distances and energies, per Ti, are from rougher runs with fewer k-points, on the structure relaxed from parallel spins. With the two compared states relaxed and with the full k-points, the best other state lies 3.2 meV per Ti higher. One rougher run, whose opposed spins are slight within the atomic spheres, ended 0.4 meV per Ti above parallel spins, and isn't counted among the other states."]}}